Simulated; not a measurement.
{"formula": "Sr3Ti2VO9", "space_group": "C2/m", "property": "Bader charges", "method": {"name": "r²SCAN+U (U = 1.4 eV on Ti and 1 eV on V), with Bader's analysis of the density", "program": "our DFT code", "known_error": "In our tests on over 100 crystals, our DFT code's and VASP's mean charges of an element differed by 0.01 e in the median, and by about 0.3 e at most, in perchlorates, where our DFT code's match a calculation with all the electrons."}, "notes": ["Sites are numbered by element in the order of the structure's list, and are given only where an element's atoms differ by 0.05 e or more.", "A Bader charge is not an oxidation state: in a salt it's usually smaller, and in an alloy it also counts how the atoms share the space.", "Our own script averages the atoms' charges, and gives any maximum of the density on a bond between two like atoms of a non-metal or metalloid to those atoms.", "The remaining notes are on the crystal's structure and ground state.", "r²SCAN+U can choose the wrong magnetic order, or give one to a crystal that really has none.", "A U can give moments to a compound with one d electron that really has none, as it does the metal SrVO₃, and VO₂, whose ions really pair.", "With a U, an order of the d orbitals can distort a crystal far more than it really does."], "values": {"mean_charges_e": {"Sr": 1.63, "Ti": 2.37, "V": 2.23, "O": -1.32}, "charges_of_unlike_sites_e": {"O1": -1.32, "O2": -1.34, "O3": -1.28, "O4": -1.32}, "mean_basin_volumes_Å3": {"Sr": 15.4, "Ti": 6.6, "V": 6.7, "O": 12.4}}, "structure": {"cell": {"a": 9.503, "b": 5.532, "c": 6.745, "beta": 90.78}, "sites": [["Sr", "2a", 0, 0, 0], ["Sr", "4i", 0.3334, 0, 0.334], ["Ti", "4i", 0.3347, 0, 0.8319], ["V", "2c", 0, 0, 0.5], ["O", "2b", 0, 0.5, 0], ["O", "4e", 0.25, 0.25, 0], ["O", "4i", 0.1558, 0, 0.6672], ["O", "8j", 0.089, 0.2518, 0.3361]], "relaxed_in": "r²SCAN+U (U = 1.4 eV on Ti and 1 eV on V)", "starting_structure": "a calculated one from the Alexandria database"}, "ground_state": {"method": "r²SCAN+U", "program": "our DFT code", "energy_above_hull_meV_per_atom": 3, "magnetic_order": "antiferromagnetic"}, "notes_on_the_results": {"notes": ["The remaining notes are on the crystal's structure and ground state.", "The crystal's relaxation began in space group P-3m1 with 15 atoms in the primitive cell, and didn't keep that symmetry."]}, "run_times": {"this_property": ["Our DFT code, r²SCAN+U single point with Bader charges (30 atoms, 128 k-points, spin-polarised): 76 s on 16 vCPUs (AMD EPYC)."]}}